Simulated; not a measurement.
{"formula": "Na2UTeO7", "space_group": "Ama2", "property": "spin–orbit splittings at the band edges", "method": {"name": "r²SCAN with spin–orbit coupling", "program": "dft", "known_error": "In our tests on 11 semiconductors with no atom heavier than tellurium, r²SCAN's split-off energies were typically 5% under the measured ones (in Carrier and Wei, arXiv:cond-mat/0403409), while its gaps are usually too narrow, and its spin splittings have had only one test against measurement (Sakano et al., arXiv:1205.3005)."}, "notes": ["The bands, and so the gap, were made self-consistent with spin–orbit coupling, with no atom moved.", "Coordinates of k are in the reciprocal axes of the conventional cell.", "The remaining notes are on the crystal's structure and ground state.", "Where empty 5f levels set the gap, that in r²SCAN can be far narrower than a hybrid functional's, and we haven't tested it against measurement.", "With spin–orbit coupling a gap in r²SCAN is usually too narrow, so it needn't be nearer the real one than the gap without."], "caution": "Some of these results are doubtful; see the notes after them.", "values": {"r²SCAN_gap_without_the_coupling_eV": 2.21, "r²SCAN_gap_with_the_coupling_eV": 2.0, "valence_top_at": "near k = (0.5, 0.39, 0.47)", "conduction_bottom_at": "near k = (0, 0.42, 0)", "valence_spin_splitting_meV": 23, "valence_spin_splitting_coefficient_α_eV_Å": 0.17, "conduction_spin_splitting_meV": 63}, "structure": {"cell": {"a": 7.534, "b": 10.406, "c": 7.531}, "sites": [["Na", "4a", 0, 0, 0], ["Na", "4b", 0.25, 0.2305, 0.2621], ["U", "4b", 0.25, 0.2373, 0.75], ["Te", "4a", 0, 0, 0.5188], ["O", "4b", 0.25, 0.0532, 0.5262], ["O", "4b", 0.25, 0.1474, 0.964], ["O", "4b", 0.25, 0.3279, 0.5401], ["O", "8c", 0.0175, 0.371, 0.1955], ["O", "8c", 0.0457, 0.3786, 0.8363]], "relaxed_in": "r²SCAN", "starting_structure": "a calculated one from the Materials Project"}, "ground_state": {"method": "r²SCAN", "program": "dft", "energy_above_hull_meV_per_atom": 0, "magnetic_order": "none"}, "notes_on_the_results": {"notes": ["r²SCAN's gap with the coupling, 2.00 eV, is well under HSE06's with spin–orbit coupling, 3.63, which can make the spin splittings many times too large.", "Without the coupling, neither edge is a threefold level that lies clear of the other bands, so no split-off energy is given.", "Spins at the valence edge: the band's two branches lie 23 meV apart. The edge lies 0.074 Å⁻¹ from the zone-boundary point k = (0.5, 0.5, 0.5), where time reversal makes them meet, and 5.8 meV higher than the band there. Near that point they part by 2αk, with a linear coefficient α of 0.17 eV Å roughly along [0 1 1] and next to nothing across it. The spins keep mostly to one axis, along [1 0 0]. Their component along it makes up 97% of their squared length, with each direction of k weighted by its splitting squared. Rashba's pattern makes up 42% of the spins' squared length, with the same weights.", "Spins at the conduction edge: the band's two branches lie 63 meV apart, with their spins along [1 0 0]. The edge is a valley away from the k-points at which time reversal makes them meet, so it has no linear coefficient. Of such points the band comes nearest to the edge at Γ, 25 meV higher, near which its branches part by 2αk, with α of 0.18 eV Å along [0 1 0], 0.14 along [1 0 0], and next to nothing at right angles to both."]}, "run_times": {"this_property": ["r²SCAN+SOC single point with band energies (22 atoms, 36 k-points, with a search for the band edges over many further k-points): 8.1 min on 16 vCPUs (AMD EPYC)."]}}